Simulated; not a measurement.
{"formula": "CrGe", "space_group": "P2_13", "property": "dilute substitutional solute", "of": {"solute": "P"}, "method": {"name": "r²SCAN supercell, relaxed in a fixed cell and corrected for its strain", "program": "dft", "known_error": "In pure non-magnetic metals, plain r²SCAN missed 22 measured heats of solution by 0.13 eV on average and up to 0.5, 32 changes of volume by 0.6 Å³ and up to 3.8, with transition metals' the worst, and 18 bindings with a vacancy by 0.07 eV and up to 0.2, and all three heats at saturation were 0.3 to 0.7 eV too high; no compound was checked; no magnet was checked in this functional."}, "notes": ["One atom of P took the place of one of Ge or Cr in an antiferromagnetic supercell of 64 atoms that repeats every 9.8 Å, and the atoms were relaxed in the fixed cell. Each of two unlike sites was calculated.", "The remaining notes are on the crystal's structure and ground state.", "r²SCAN puts the magnetic metals Cr, Fe and Co too low in energy beside many of their compounds, so one that has been made can seem unstable, most of all where that element is among its competing phases.", "A non-collinear magnetic order, of which none was calculated, may be lower.", "r²SCAN can give a metal moments that are too large, or that the real one lacks, and can choose the wrong order.", "r²SCAN's large moments on Cr made several metals' volumes over 5% too large in our tests."], "caution": "The crystal's structure or ground state is in some doubt; see the notes after the results.", "structure": {"cell": {"a": 4.895}, "sites": [["Cr", "4a", 0.1128, 0.1128, 0.1128], ["Ge", "4a", 0.4039, 0.4039, 0.4039]], "relaxed_in": "r²SCAN", "starting_structure": "a calculated one from the Materials Project"}, "values": {"replaces": "Ge", "heat_of_solution_from_its_element_eV": -0.58, "chemical_potential_of_the_replaced_atom_for_that_heat_from_its_element_eV": 0.0, "heat_of_solution_at_saturation_eV": 0.6, "change_of_volume_Å3_per_solute_atom": -5.2}, "ground_state": {"method": "r²SCAN", "program": "dft", "energy_above_hull_meV_per_atom": 69, "magnetic_order": "antiferromagnetic"}, "notes_on_the_results": {"notes": ["Its heat of solution on Ge is −0.58 eV, counted from black P (space group Cmce; measured enthalpies usually start from red P or else from white P, which lies higher), so dissolving it gives off heat. By these energies the host lies above a mixture of other phases, and so can't grow in equilibrium. The conditions that those would set stand in for its growth, with a chemical potential, counted from the element at 0 K, of 0.00 eV for Ge. The heat would be 1.57 eV on Cr. At saturation the heat on Ge is 0.60 eV, with chemical potentials, counted from the elements at 0 K, of −1.18 eV for P and 0.00 eV for Ge, in equilibrium with elemental Ge, solid Cr₅Ge₃ from the Materials Project and solid Cr₂P from the Materials Project. The higher the heat at saturation, the less dissolves. The host lies 69 meV per atom above its competing phases of other formulas, and is taken as level with them for the chemical potentials, which is a convention: setting them by the host and some of those phases could move a heat by many times that much.", "With the P on Ge, relaxing moves the nearest atoms: 7 Cr by 0.10 Å inwards on average; 2 Ge by 0.05 Å outwards. The P ends 0.05 Å off the site, and as nearest neighbours has 7 Cr at 2.36 to 2.71 Å and 2 Ge at 2.98 to 3.03 Å. By the cell's stress and the host's bulk modulus, each atom of P would shrink the crystal by 5.2 Å³, or 35% of a mean atom's volume. The P itself has next to no moment. The cell has a net moment of 0.14 μB.", "On Cr the P would change the volume by +8.5 Å³, ends 0.81 Å off the site, and has 3 Cr at 2.39 to 2.61 Å and 5 Ge at 2.42 to 2.85 Å.", "No site between the atoms was calculated. Each cell was relaxed again after the P had been pushed 0.3 Å off its place, so that no symmetry could hold it. That gained no more than 0.02 eV. A lower form may still have been missed. Zero-point motion and the entropy of vibrations are left out.", "The remaining notes are on the crystal's structure and ground state.", "In its magnetic order, a distortion strains the crystal by up to 0.4% and shifts atoms by up to 0.07 Å, which is averaged out in the structure that is given."]}, "run_times": {"this_property": ["Choice of a supercell: 3 s on 16 vCPUs (Intel Xeon).", "r²SCAN single point (8 atoms, 1,536 k-points, spin-polarised): 58 s on 16 vCPUs (AMD EPYC).", "r²SCAN single point, 4 runs (spin-polarised): from 46 s (8 atoms, 1,536 k-points) to 11 min (64 atoms, 192 k-points) on 16 vCPUs (AMD EPYC), summing to 23 min.", "r²SCAN relaxation in a fixed cell, 6 runs (64 atoms, 3×3×3 k-mesh, spin-polarised): from 3.9 min (5 steps) to 7.2 min (10 steps) on 16 vCPUs (AMD EPYC), summing to 32 min.", "Together these used 15 vCPU-hours.", "Its runs, timed or not, include those on the perfect crystal, but not any shared ones behind its elements' energies and its competing phases."]}}